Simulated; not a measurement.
{"film": "amorphous Ga–Zn oxide (Ga:Zn = 1:5)", "defect": "one H in an oxygen vacancy", "method": "Plane-wave PAW DFT in VASP 6.6.1, with the potentials In_d, Ga_d_GW, Zn, O and H, at 450 eV, in a periodic amorphous cell of about 72 metal atoms, made self-consistent at the one k-point (¼, ¼, ¼). Each run begins with a rough one in PBEsol, which in a charged cell gives a BRMIX warning, as it starts from neutral atoms. Every run is a single point at a structure that r²SCAN relaxed in our DFT code, in a cell that a learned potential had quenched. A defect's structure is a minimum from a search about one site. It needn't be the lowest there, nor its charge the stable one. The cell has one defect for about 100 O, and a uniform background cancels any charge. Its O are matched to the perfect film's by the least movement, which also names any vacant site, and a distance from the defect is from the nearest of that site and its H. r²SCAN and LAK are meta-GGAs, and HSE06 is a screened hybrid. A shift is a core electron's binding energy, as XPS sees it, less its element's mean in the perfect cell. An initial-state shift has no hole, and is that of the depth of r²SCAN's 1s level, for the metals too. A shift with the hole comes from the cost in total energy of taking an electron from one atom's O 1s, In 3d, Ga 2p or Zn 2p shell and out of the cell, while the valence electrons relax, without spin, and the atoms and the other core electrons are held. That cost less the 1s level's depth is set against its mean over eight O, or two atoms of that metal, drawn at random from the perfect cell, and the difference is added to the initial-state shift. A defect's cell is aligned with the perfect one on the levels of the half of the atoms that lie furthest from the defect. The atoms described are any hydroxyl's O, the nearest metal to any H on metal and, where electrons are trapped, the nearby metal or pair of metals whose spheres gain most s electrons in r²SCAN. Beside an H, those must also match the metals that hold the electrons in our DFT code. If that leaves no O or no metal, the most changed one is added, which is that within 4 Å whose 1s level the defect moves most, up or down. In, Ga and Zn count as bonded to O within 2.65, 2.35 and 2.5 Å, and to H within 2.45, 2.2 and 2.25, and H to O within 1.3.", "film's_making": "The film is modelled by 7 cubic, periodic and stoichiometric cells of 150 atoms, with no surface and no hydrogen of their own. A learned potential cooled each from a melt, at 30 K/ps from 1,900 to 700 K, at no pressure. Most compositions were cooled more slowly, but those like this one then tend to crystallise. 1 more of this film's cells was dropped for beginning to crystallise. r²SCAN relaxed the cells to zero pressure, though a cube keeps a shear stress of about 1 GPa, and aged them: it put a vacancy (neutral, and +2) or a proton at each O, or a hydride beside each metal atom, relaxed, undid that and relaxed again, and kept any form that was over 0.04 eV lower with no O–O or metal–metal bond. A wider search can still find lower ones. A sputtered or ALD film isn't made so, and its structure may differ.", "known_errors": "An initial-state shift can have the wrong sign beside a defect: in our first 450 or so defects, r²SCAN's hole added 0.4 to 1.0 eV at a hydroxyl, and took 0.3 to 1.0 eV from a metal with trapped electrons, 0.2 ± 0.1 from a hydride's metal and 0.1 ± 0.2 from an O beside a vacancy. Beside a charged defect that was alone, with no free carriers, the shifts would be roughly 0.2 eV higher for each positive charge and lower for each negative one, which can be 100% of them, and that isn't added. The few drawn atoms leave the zero of the shifts with a hole unsure by about 0.04 eV, or 8% of a shift of 0.5 eV. In five defects' cells, a cutoff of 600 eV or four k-points moved r²SCAN's shifts by at most 0.01 eV, or 2% of their mean size. Between gases, such shifts were within about 5% of those of PySCF with all electrons, though each metal had only two or three gases. No larger cell was tried, and no second code has repeated a film.", "lab_check": "Against hydroxyls' measured O 1s shifts in eight crystalline hydroxides and oxyhydroxides, r²SCAN's were 14% (0.16 eV) off on average, mostly too small, which passes our bar of 25%. LAK's and HSE06's were 12% off. In amorphous InGaZnO₄, ZnGa₂O₄ and ZnAl₂O₄, seven separations of O 1s from a metal's line, less the same in that metal's own oxide, were 92% (0.23 eV) off in r²SCAN, which misses that bar, though the sources themselves scatter by 0.1 to 0.3 eV. The shifts of metal–metal bonds in GaSe and InSe had the right sign and were 33% too small, but are too few for a test. No shift at a vacancy or a hydride was checked.", "series": "XPS shifts: single H atoms in oxygen vacancies in amorphous Ga–Zn oxide (Ga:Zn = 1:5)", "cell": {"name": "cell 1, site 130", "atoms_with_no_defect": "Ga12 Zn60 O78", "side_Å": 12.43, "film's_density_g/cm³": 5.27}, "charge": "+1", "hydrogen_is": "H on metal", "metals_about_the_vacant_site_in_the_perfect_film": "GaZn3", "atoms_within_4_Å_of_the_defect_or_described_below,_by_their_numbers_in_this_cell,_xyz_in_Å": "the vacant site: -0.42 0.21 0.00; H 149: 0.00 0.00 0.00; Zn 41: -0.02 1.65 0.14; Zn 31: 0.87 -0.61 -1.39; Zn 17: -0.74 -1.10 1.65; Ga 7: -2.71 0.82 -0.07; O 87: -2.48 -0.50 1.21; O 123: -1.82 2.39 0.27; O 101: -2.64 -0.05 -1.70; O 72: 0.30 -2.38 -1.50; O 136: 1.23 2.35 1.41; O 116: 2.80 -0.69 -0.94; O 135: 0.45 -0.40 3.00; O 91: 1.15 2.60 -1.20; O 137: 0.33 -0.05 -3.16; O 78: -0.78 -3.03 1.28; Zn 63: -1.52 0.38 -3.21; Zn 71: 3.00 1.26 -1.28; Zn 70: 0.91 1.51 3.07; Ga 9: -0.56 -3.58 -0.48; O 97: 2.02 -2.71 1.61; Zn 59: 2.31 -1.22 2.78; Zn 23: 3.15 -2.41 0.06; Zn 37: -2.79 -2.13 -2.20", "atoms": [{"line": "O 1s of atom 87", "is": "the most changed O within 4 Å", "neighbours_(and_how_many_O_each_metal_has)": "Ga at 1.84 Å (4 O), Zn at 1.90 Å (3 O), Zn at 1.93 Å (4 O)", "from_the_defect_Å": 2.49, "in_the_perfect_film": "Ga at 1.87 Å (5 O), Zn at 1.91 Å (4 O), Zn at 1.96 Å (4 O)", "moved_from_there_Å": 0.2, "initial-state_shift_in_r²SCAN_eV": 0.11, "of_which_the_change_from_the_perfect_film_eV": 0.53, "shift_with_the_hole_eV": {"r²SCAN": 0.12, "LAK": 0.13, "HSE06": 0.11}}, {"line": "Zn 2p of atom 41", "is": "the nearest metal to an H on metal", "neighbours": "O at 1.91, 1.95 and 2.01 Å; H at 1.66 Å; nearest metal Ga at 2.76 Å", "from_the_defect_Å": 1.5, "in_the_perfect_film": "O at 1.91, 1.91, 1.95 and 2.05 Å; nearest metal Ga at 2.68 Å", "moved_from_there_Å": 0.45, "initial-state_shift_in_r²SCAN_eV": 0.96, "of_which_the_change_from_the_perfect_film_eV": 0.93, "shift_with_the_hole_eV": {"r²SCAN": 0.7, "LAK": 0.67, "HSE06": 0.71}}], "other_atoms_within_4_Å": {"columns": "the atom (and its neighbours), its distance from the defect in Å, its initial-state shift in r²SCAN, and the change in that from the perfect film, in eV", "rows": ["Zn 31 (3 O and 1 H, was 4 O) 1.74 0.36 0.96", "Zn 17 (3 O and 1 H, was 4 O) 2.12 0.73 0.88", "Ga 7 (4 O, was 5 O) 2.37 0.09 0.21", "O 123 (GaZn3) 2.61 0.53 0.27", "O 101 (GaZn3) 2.81 -0.05 0.19", "O 72 (GaZn2) 2.83 -0.70 0.16", "O 136 (GaZn2) 3.00 -0.29 -0.09", "O 116 (Zn4) 3.04 0.08 0.12", "O 135 (Zn4) 3.07 0.44 0.12", "O 91 (Ga2Zn2) 3.08 0.67 -0.10", "O 137 (GaZn2) 3.18 -0.35 0.14", "O 78 (Ga2Zn) 3.38 0.14 0.13", "Zn 63 (4 O) 3.40 -0.30 0.01", "Zn 71 (4 O) 3.49 0.89 0.09", "Zn 70 (4 O) 3.54 -0.15 -0.15", "Ga 9 (4 O) 3.65 -0.45 0.08", "O 97 (GaZn2) 3.74 -0.40 0.04", "Zn 59 (4 O) 3.81 -0.22 0.03", "Zn 23 (4 O) 3.97 -0.12 -0.01", "Zn 37 (4 O) 4.00 0.08 0.12"]}, "initial-state_shifts_in_r²SCAN_of_the_cell's_77_O": {"mean_change_from_the_perfect_film_of_the_11_within_4_Å_eV": 0.14, "greatest_eV": {"here": 1.19, "at_the_same_sites_in_the_perfect_film": 1.13}, "number_over_+0.8_eV": {"here": 1, "at_the_same_sites_in_the_perfect_film": 1}}, "rough_addition_to_the_shifts_beside_the_defect_if_it_were_alone,_with_no_background_or_free_carriers,_as_a_point_charge_in_the_film's_calculated_static_permittivity_eV": 0.24, "mean_seconds_for_one_hole_on_16_vCPUs,_with_the_last_two_starting_from_r²SCAN's_orbitals": {"the start in PBEsol": 346, "r²SCAN": 258, "LAK": 281, "HSE06": 2434}, "run_times": ["r²SCAN ground state, with core levels and field gradients, in VASP, 2 runs (150 atoms): 291 to 401 s each on 16 vCPUs (Intel Xeon).", "single points with a core hole in r²SCAN, then LAK, then HSE06, in VASP, 2 runs (150 atoms): 3,145 to 3,499 s each on 16 vCPUs (AMD EPYC).", "LAK ground state, with core levels and field gradients, in VASP (150 atoms): 632 s on 16 vCPUs (Intel Xeon).", "HSE06 ground state, with core levels and field gradients, in VASP (150 atoms): 3,506 s on 16 vCPUs (AMD EPYC)."]}